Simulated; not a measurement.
{"formula": "SrTiO3", "space_group": "P6_3/mmc", "property": "orbital make-up of the electronic states", "method": {"name": "r²SCAN, with Löwdin's projections of the states", "program": "our DFT code", "known_error": "In our tests on 61 crystals, our DFT code and VASP agreed within 0.05 eV on a centre and 1 point on a share nine times in ten, but another choice of orbitals often changes a share by 10 to 60% of itself, and typically moves a centre by 0.1 eV, or by 0.3 for an early metal's d and 0.7 for a metal's p."}, "notes": ["Our DFT code projects the states on free atoms' orbitals, made orthogonal by Löwdin's method, and our own script averages over energy, so counts and shares are approximate.", "A shell's centre is the mean energy of the middle 80% of its filled states, over all its element's atoms, and its marks are the means around their 10% and 90% points. Its count includes its share of the bonds, so a formally empty shell has one too.", "What a shell has below the lowest energy that is counted, as in the 2s bands of N, O and F, is left out, so its count can be short.", "Energies are from the valence-band top, and states are counted down to −12 eV. A shell may have gaps between its marks, so its centre is a mean and needn't be a level. Weight in a distant band can pull a mark far out, and the centre too.", "The shares of the highest filled and the lowest empty state are means over any states that are degenerate with them. Those within 0.3 eV can differ, since a flatter band nearby can outweigh that state.", "The rest of the states lies in shells that aren't named, such as most elements' outer s, or in no orbital, as between the atoms. Most metals' empty p shells aren't projected on, so their neighbours' counts and shares take in part of that weight.", "The empty d shell of Sr is projected on for the shares, and not for the counts.", "The d shell of Sr is wide enough to take in part of the neighbours' states, so its weight in the filled states can be too high.", "The remaining notes are on the crystal's structure and ground state.", "The gap in r²SCAN is typically 20 to 30% too narrow, by our tests."], "caution": "The crystal's structure or ground state is in some doubt; see the notes after the results.", "values": {"filled_shells": {"Ti 3d": {"electrons_per_atom": 2.0, "centre_eV": -3.51, "lower_mark_eV": -4.4, "upper_mark_eV": -1.9}, "O 2p": {"electrons_per_atom": 5.1, "centre_eV": -2.39, "lower_mark_eV": -4.2, "upper_mark_eV": -0.7}}, "shares_within_0.3_eV_of_the_valence_band_top_percent": {"O 2p": 97, "Sr 4d": 1, "Ti 3d": 1, "the rest": 1}, "shares_within_0.3_eV_of_the_conduction_band_bottom_percent": {"Ti 3d": 89, "O 2p": 7, "Sr 4d": 4, "the rest": 1}, "shares_of_the_highest_filled_state_percent": {"O 2p": 99, "the rest": 1}, "shares_of_the_lowest_empty_state_percent": {"Ti 3d": 87, "O 2p": 6, "Sr 4d": 6, "the rest": 1}}, "structure": {"cell": {"a": 5.576, "c": 13.743}, "sites": [["Sr", "2b", 0, 0, 0.25], ["Sr", "4f", "1/3", "2/3", 0.1037], ["Ti", "2a", 0, 0, 0], ["Ti", "4f", "1/3", "2/3", 0.6532], ["O", "6h", 0.5112, 0.0224, 0.25], ["O", "12k", 0.1644, 0.3288, 0.582]], "relaxed_in": "r²SCAN", "starting_structure": "a calculated one from the Materials Project"}, "ground_state": {"method": "r²SCAN", "program": "our DFT code", "energy_above_hull_meV_per_atom": 47, "magnetic_order": "none"}, "notes_on_the_results": {"notes": ["The remaining notes are on the crystal's structure and ground state.", "The crystal lies 47 meV per atom above another structure of this formula, one from the Materials Project in space group I4/mcm."]}, "run_times": {"this_property": ["Our DFT code, r²SCAN single point with density of states, 2 runs (30 atoms, 75 k-points, 576-point k-mesh for the density of states): 27 to 31 s each on 16 vCPUs (AMD EPYC).", "Of these, the runs added for the analysis of the shells (methods run: r²SCAN) used 7.2 vCPU-minutes.", "Of these, the runs added for the analysis of the band edges (methods run: r²SCAN) used 8.3 vCPU-minutes.", "A calculation may also rest on runs that weren't added for it."]}}